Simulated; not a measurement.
{"conductor": "Al3Hf (D022)", "space_group": "I4/mmm (139)", "shape": "a free-standing (112) film", "atoms_in_the_bare_cut's_repeat": "Al6Hf2", "nominal_thickness_nm_at_r²SCAN's_lattice": 0.47, "series": ["The (112) films of Al3Hf (D022)"], "about": "The ballistic conductance counts the channels that are open along the current, with the atoms at rest. It's the most that this perfect periodic structure could pass, with ideal contacts, and isn't a resistivity: a real line conducts far less once it's longer than a mean free path, and roughness can scatter its surface's states most.", "method": "Plane-wave PAW DFT in VASP, in r²SCAN, PBEsol, RPBE and PBEsol+SOC, at 450 eV, with the datasets Al and Hf_pv, about 15 Å of vacuum and no dipole correction. The structure is r²SCAN's, and in PBEsol and RPBE it's scaled evenly to that method's own bulk volume, without being relaxed again. PBEsol+SOC adds spin–orbit coupling to PBEsol's converged potential, without further self-consistency. The self-consistent run, which gives the work function, has a Gaussian smearing of 0.06 eV, and k-points that span 60 Å or more. In its fixed potential we took the bands and their slopes at 219 k-points in r²SCAN, on a mesh that is 2 times as fine near the Fermi level. Our own script then continued each level linearly across its cell of that mesh, found the chemical potential at 300 K, and averaged the number of open channels over the electrons' energies. The bulk's values are calculated likewise, along the same direction. The nominal thickness is that of a layer that holds the conductor's atoms at the bulk's mean volume for an atom. The excess energy is at 0 K, over as much of the bulk crystal as its atoms make. 1 fΩ m² is 10⁻¹⁵ Ω m², and one quantum is 77.5 µS.", "structure_found_by": "It's a flat cut through the crystal. It keeps r²SCAN's bulk lattice along its plane, in the shortest repeat. PBEsol relaxed all its atoms, both as cut and from a shaken start with no symmetry. The shaken one ended no lower, to within 5 meV, so r²SCAN then relaxed the other. Longer repeats and other packings weren't searched, so it needn't be the lowest form, and a real film might reconstruct or break up. r²SCAN's relaxation has 0.1 eV of smearing, and k-points that span 40 Å or more. With those it also tried a start with parallel moments and one with mixed signs. No moment of 0.1 μB stayed that lowers the cell by 3 meV, so the final runs start with no spin.", "tests": "Our sums gave free electrons' exact conductance within 1% in one, two and three dimensions, but they can miscount at a node or a small gap, usually upwards, unless the mesh there is very fine. Several metals' bulk conductances are within about 1% of those that a second code, our DFT code, gave by another method, and CoSi's and CuAl2's within 3%. A finer mesh moved most tested bulks' by at most about 1%. In seven films, of Cu, Ru, Mo, NiAl, MoP, CoSi and NbAs, a cutoff of 600 eV, 5 Å more vacuum, denser k-points or a finer mesh for the bands moved r²SCAN's conductance by at most 1.1%, its excess energy by 0.4% and its work function by 0.03 eV (0.7%). ", "lab_check": "The conductance hasn't been checked against measurements. The work functions missed our check, on 24 clean faces of ten elements, in films of 1.5 nm or more, against Derry, Kern and Worth's recommended values (as arXiv:1902.07811 quotes them). On average r²SCAN's were 0.28 eV (5.9%) off, PBEsol's 0.20 eV (4.2%) and RPBE's 0.41 eV (8.7%), mostly too low, where our mark was 5%. Their changes between faces were 38 to 43% off, against a mark of 35%, though about 89% had the right sign.", "results": {"r²SCAN": {"ballistic_conductance_along": {"[11-1]": {"in_quanta_of_2e2_over_h_per_nm_of_width": 2.19, "per_area_of_the_cross_section_per_fOhm_m2": 0.361, "the_bulk's_per_fOhm_m2": 0.485, "over_the_bulk's": 0.744, "quanta_with_the_chemical_potential_shifted_by_eV": {"-0.2": 2.73, "-0.1": 2.14, "+0.1": 2.5, "+0.2": 2.66}, "conductivity_over_the_bulk's_if_all_states_had_one_lifetime": 0.678}, "[1-10]": {"in_quanta_of_2e2_over_h_per_nm_of_width": 2.24, "per_area_of_the_cross_section_per_fOhm_m2": 0.369, "the_bulk's_per_fOhm_m2": 0.465, "over_the_bulk's": 0.794, "quanta_with_the_chemical_potential_shifted_by_eV": {"-0.2": 3.28, "-0.1": 2.4, "+0.1": 2.44, "+0.2": 2.52}, "conductivity_over_the_bulk's_if_all_states_had_one_lifetime": 0.587}}, "density_of_states_at_the_chemical_potential_per_eV_and_atom_of_the_conductor": 0.241, "the_bulk's_density_of_states": 0.289, "work_function_eV": 4.15, "excess_energy_eV_per_atom": 0.644, "excess_energy_per_nominal_surface_J_m2": 1.43}, "PBEsol": {"lengths_scaled_by": 0.999, "ballistic_conductance_along": {"[11-1]": {"in_quanta_of_2e2_over_h_per_nm_of_width": 2.13, "per_area_of_the_cross_section_per_fOhm_m2": 0.352, "the_bulk's_per_fOhm_m2": 0.485, "over_the_bulk's": 0.727, "quanta_with_the_chemical_potential_shifted_by_eV": {"-0.2": 3.0, "-0.1": 2.4, "+0.1": 2.5, "+0.2": 2.68}, "conductivity_over_the_bulk's_if_all_states_had_one_lifetime": 0.646}, "[1-10]": {"in_quanta_of_2e2_over_h_per_nm_of_width": 2.26, "per_area_of_the_cross_section_per_fOhm_m2": 0.374, "the_bulk's_per_fOhm_m2": 0.462, "over_the_bulk's": 0.808, "quanta_with_the_chemical_potential_shifted_by_eV": {"-0.2": 3.54, "-0.1": 2.83, "+0.1": 2.47, "+0.2": 2.58}, "conductivity_over_the_bulk's_if_all_states_had_one_lifetime": 0.563}}, "density_of_states_at_the_chemical_potential_per_eV_and_atom_of_the_conductor": 0.284, "the_bulk's_density_of_states": 0.31, "work_function_eV": 4.16, "excess_energy_eV_per_atom": 0.68, "excess_energy_per_nominal_surface_J_m2": 1.51}, "RPBE": {"lengths_scaled_by": 1.0134, "ballistic_conductance_along": {"[11-1]": {"in_quanta_of_2e2_over_h_per_nm_of_width": 2.13, "per_area_of_the_cross_section_per_fOhm_m2": 0.347, "the_bulk's_per_fOhm_m2": 0.474, "over_the_bulk's": 0.732, "quanta_with_the_chemical_potential_shifted_by_eV": {"-0.2": 2.88, "-0.1": 2.41, "+0.1": 2.47, "+0.2": 2.65}, "conductivity_over_the_bulk's_if_all_states_had_one_lifetime": 0.655}, "[1-10]": {"in_quanta_of_2e2_over_h_per_nm_of_width": 2.26, "per_area_of_the_cross_section_per_fOhm_m2": 0.369, "the_bulk's_per_fOhm_m2": 0.454, "over_the_bulk's": 0.811, "quanta_with_the_chemical_potential_shifted_by_eV": {"-0.2": 3.62, "-0.1": 2.87, "+0.1": 2.45, "+0.2": 2.55}, "conductivity_over_the_bulk's_if_all_states_had_one_lifetime": 0.581}}, "density_of_states_at_the_chemical_potential_per_eV_and_atom_of_the_conductor": 0.285, "the_bulk's_density_of_states": 0.316, "work_function_eV": 4.02, "excess_energy_eV_per_atom": 0.561, "excess_energy_per_nominal_surface_J_m2": 1.21}, "PBEsol+SOC": {"lengths_scaled_by": 0.999, "ballistic_conductance_along": {"[11-1]": {"in_quanta_of_2e2_over_h_per_nm_of_width": 2.12, "per_area_of_the_cross_section_per_fOhm_m2": 0.351, "the_bulk's_per_fOhm_m2": 0.48, "over_the_bulk's": 0.732, "quanta_with_the_chemical_potential_shifted_by_eV": {"-0.2": 2.88, "-0.1": 2.38, "+0.1": 2.49, "+0.2": 2.67}, "conductivity_over_the_bulk's_if_all_states_had_one_lifetime": 0.643}, "[1-10]": {"in_quanta_of_2e2_over_h_per_nm_of_width": 2.23, "per_area_of_the_cross_section_per_fOhm_m2": 0.368, "the_bulk's_per_fOhm_m2": 0.456, "over_the_bulk's": 0.807, "quanta_with_the_chemical_potential_shifted_by_eV": {"-0.2": 3.05, "-0.1": 2.68, "+0.1": 2.46, "+0.2": 2.57}, "conductivity_over_the_bulk's_if_all_states_had_one_lifetime": 0.553}}, "density_of_states_at_the_chemical_potential_per_eV_and_atom_of_the_conductor": 0.29, "the_bulk's_density_of_states": 0.309}}, "agreement_on_the_conductance_per_area": {"[11-1]": {"range_across_methods_as_percent_of_their_mean": 4, "it_is": "below the bulk's in every method"}, "[1-10]": {"range_across_methods_as_percent_of_their_mean": 1, "it_is": "below the bulk's in every method"}}, "inside_the_film": {"about": "In r²SCAN. The shares of the conductance along [11-1] weigh each state by its projections on the atoms' spheres, which favour d orbitals.", "layers": 2, "spacings_of_the_top_layers_in_the_bulk_and_here_A": [[2.349, 2.295]], "percent_of_the_conductance_by_layer_from_the_top": [["Al3Hf", 50.0], ["Al3Hf", 50.0]]}, "structure_in_r²SCAN": {"repeat_A": [[5.2206, 0.0, 0.0], [0.0, 5.5422, 0.0]], "currents'_directions": {"[11-1]": [1.0, 0.0, 0.0], "[1-10]": [0.0, 1.0, 0.0]}, "atoms_A": [["Al", 1.173, 1.483, 7.391], ["Al", 1.173, 4.06, 7.391], ["Al", 3.319, 0.0, 7.343], ["Hf", 3.846, 2.771, 7.885], ["Al", 2.577, 4.254, 9.909], ["Al", 2.577, 1.288, 9.909], ["Al", 0.431, 2.771, 9.957], ["Hf", -0.097, 0.0, 9.415]]}, "run_times": ["r²SCAN relaxation of a bulk crystal, in VASP, 2 runs (4 atoms): 52 to 136 s each on 16 vCPUs (AMD EPYC).", "r²SCAN bands of a bulk crystal, in VASP (4 atoms): 878 s on 32 vCPUs (AMD EPYC).", "PBEsol relaxation of a bulk crystal, in VASP, 2 runs (4 atoms): 27 to 42 s each on 16 vCPUs (AMD EPYC, Intel Xeon).", "PBEsol bands of a bulk crystal, in VASP (4 atoms): 510 s on 32 vCPUs (AMD EPYC).", "RPBE relaxation of a bulk crystal, in VASP, 2 runs (4 atoms): 23 to 39 s each on 16 vCPUs (AMD EPYC, Intel Xeon).", "RPBE bands of a bulk crystal, in VASP (4 atoms): 536 s on 32 vCPUs (AMD EPYC).", "PBEsol bands with spin–orbit coupling of a bulk crystal, in VASP (4 atoms): 1,892 s on 32 vCPUs (AMD EPYC).", "PBEsol relaxation of a film, in VASP, 2 runs (8 atoms): 184 to 352 s each on 16 vCPUs (Intel Xeon).", "r²SCAN relaxation of a film, in VASP (8 atoms): 178 s on 16 vCPUs (AMD EPYC).", "r²SCAN single point of a film, in VASP, 2 runs (8 atoms): 179 to 198 s each on 16 vCPUs (AMD EPYC).", "r²SCAN bands of a film, in VASP (8 atoms): 1,448 s on 16 vCPUs (AMD EPYC).", "r²SCAN single point of a bulk crystal, in VASP (4 atoms): 1,009 s on 16 vCPUs (AMD EPYC).", "PBEsol bands of a film, in VASP (8 atoms): 414 s on 16 vCPUs (Intel Xeon).", "PBEsol single point of a bulk crystal, in VASP (4 atoms): 222 s on 16 vCPUs (AMD EPYC).", "RPBE bands of a film, in VASP (8 atoms): 587 s on 16 vCPUs (AMD EPYC).", "RPBE single point of a bulk crystal, in VASP (4 atoms): 391 s on 16 vCPUs (Intel Xeon).", "PBEsol bands with spin–orbit coupling of a film, in VASP (8 atoms): 3,567 s on 16 vCPUs (AMD EPYC)."]}